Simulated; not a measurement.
{"formula": "NaAc2WO6", "space_group": "R-3", "property": "magnetic ordering temperature, exchange couplings and magnons", "method": {"name": "r²SCAN+U (U = 3 eV on W) fit to collinear orders' energies, with a classical Monte Carlo", "program": "The DFT code and UppASD 6.0.2", "known_error": "On oxides and fluorides with a U it was mostly too low, and came within a quarter of the measured ordering temperature for 7 of 9 in our first test but only 1 of 11 in a second, where it gave 0.1 to 2 times the measured one, and it was far too high for a ferromagnetic iodide."}, "notes": ["The couplings are from the energies of collinear orders, with the relaxed crystal held. 12 runs were made, in cells of up to 40 atoms. The k-meshes have 16 to 36 points.", "The magnons are from linear spin-wave theory without anisotropy.", "The Curie–Weiss temperature is much rougher than an ordering temperature, and can have the wrong sign where couplings compete.", "A coupling's neighbours are the number of such pairs that an atom of its first site has, on average.", "With the same couplings, quantum spins S would have mean-field and Curie–Weiss temperatures (S + 1)/S times as large as these classical ones.", "With a U the couplings and magnons may still be too strong. Classical spins order too low, which can hide that in the temperature.", "The values leave out spin–orbit coupling.", "The remaining notes are on the crystal's structure and ground state.", "The gap in r²SCAN+U may be too narrow, but a U on Mo or W can also open a gap in a crystal that is really a metal.", "The magnetic orders were compared without spin–orbit coupling, which is strong on W, and can change which is lowest.", "r²SCAN+U can choose the wrong magnetic order, or give one to a crystal that really has none.", "A U can give moments to a compound with one d electron that really has none, as it does the metal SrVO₃, and VO₂, whose ions really pair."], "caution": "The crystal's structure or ground state is in some doubt; see the notes after the results.", "structure": {"cell": {"a": 5.966, "c": 13.671}, "sites": [["Na", "3a", 0, 0, 0], ["Ac", "6c", 0, 0, 0.2518], ["W", "3b", 0, 0, 0.5], ["O", "18f", 0.0285, 0.4295, 0.2458]], "relaxed_in": "r²SCAN+U (U = 3 eV on W)", "starting_structure": "a calculated one from the Alexandria database"}, "values": {"curie_temperature_K": 9.1, "mean_field_temperature_K": 12, "curie_weiss_temperature_K": 12, "model_keeps_the_order": true, "magnon_bandwidth_meV": 8.0, "spin_wave_stiffness_meV_Å2": 33, "exchange_stiffness_pJ_per_m": 0.1, "mean_spins_with_what_they_induce_μB": {"W": 1.0}, "chief_couplings": [{"pair": "W–W", "distance_Å": 5.71, "neighbours": 6, "J_meV": 0.3}, {"pair": "W–W", "distance_Å": 5.97, "neighbours": 6, "J_meV": 0.2}]}, "ground_state": {"method": "r²SCAN+U", "program": "dft", "energy_above_hull_meV_per_atom": 0, "magnetic_order": "ferromagnetic"}, "notes_on_the_results": {"notes": ["They are fitted to E = −Σ J e·e over pairs of unit vectors, so a positive J favours parallel spins. There are 3 couplings, out to 8.3 Å, which take in those of longer bonds. Of the couplings, 1 is too small to tell from none, and taken as none. The fit misses the energies by 0.01 meV per spin, where those energies span 2.0 meV per spin.", "All of one atom's couplings add up to: W +2.98 meV.", "In the model this order is stable against every small turn, so no spiral, canting or other order lies lower.", "The remaining notes are on the crystal's structure and ground state.", "The lowest calculated mixture of competing phases rests on the fitted energy of W, with which that metal's compounds are usually off by 0.1 eV for each of its atoms, and seldom by over 0.3. Alloys and other metal-rich compounds of W are left out in r²SCAN+U, and one of them might lower the mixture."]}, "run_times": {"this_property": ["r²SCAN+U single point, 10 runs (spin-polarised): from 16 s (20 atoms, 32 k-points) to 2.1 min (40 atoms, 16 k-points) on 16 vCPUs (Intel Xeon), summing to 8.5 min.", "r²SCAN+U single point, 2 runs (20 atoms, 32 k-points, spin-polarised): 50 to 65 s each on 4 vCPUs (Intel Xeon).", "UppASD, classical Heisenberg Monte Carlo temperature scan with the model's ground state and spin waves (1 spin and 6 couplings per cell, supercells of some thousands of spins): 16 s on 16 vCPUs (Intel Xeon).", "Together these used 2.5 vCPU-hours."]}}